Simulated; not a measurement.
{"formula": "Ba2Ca2Bi2S", "space_group": "I4/mmm", "property": "orbital make-up of the electronic states", "method": {"name": "r²SCAN+rVV10, with Löwdin's projections of the states", "program": "our DFT code", "known_error": "In our tests on 61 crystals, our DFT code and VASP agreed within 0.05 eV on a centre and 1 point on a share nine times in ten, but another choice of orbitals often changes a share by 10 to 60% of itself, and typically moves a centre by 0.1 eV, or by 0.3 for an early metal's d and 0.7 for a metal's p."}, "notes": ["Our DFT code projects the states on free atoms' orbitals, made orthogonal by Löwdin's method, and our own script averages over energy, so counts and shares are approximate.", "A shell's centre is the mean energy of the middle 80% of its filled states, over all its element's atoms, and its marks are the means around their 10% and 90% points. Its count includes its share of the bonds, so a formally empty shell has one too.", "Energies are from the valence-band top, and states are counted down to −17 eV. A shell may have gaps between its marks, so its centre is a mean and needn't be a level. Weight in a distant band can pull a mark far out, and the centre too.", "The shares of the highest filled and the lowest empty state are means over any states that are degenerate with them. Those within 0.3 eV can differ, since a flatter band nearby can outweigh that state.", "The rest of the states lies in shells that aren't named, such as most elements' outer s, or in no orbital, as between the atoms. Most metals' empty p shells aren't projected on, so their neighbours' counts and shares take in part of that weight.", "The empty d shells of Ba and Ca are projected on for the shares, and not for the counts.", "The d shells of Ba and Ca are wide enough to take in part of the neighbours' states, so their weight in the filled states can be too high.", "These states are calculated without spin–orbit coupling, which would split Ba 5p and Bi 6p, and could mix or swap the make-up of the band edges.", "The remaining notes are on the crystal's structure and ground state.", "The ground state's two gaps alone don't show whether spin–orbit coupling has inverted the bands.", "Without spin–orbit coupling, the gap in r²SCAN+rVV10 of a compound of Pb, Bi or Po can be far wider than the real one, as it is in PbTe and Bi₂Te₃.", "With spin–orbit coupling a gap in r²SCAN+rVV10 is usually too narrow, unless the bands are inverted, so it needn't be nearer the real one than the gap without."], "values": {"filled_shells": {"Ba 5p": {"electrons_per_atom": 6.0, "centre_eV": -13.77, "lower_mark_eV": -14.1, "upper_mark_eV": -13.4}, "Bi 6s": {"electrons_per_atom": 1.8, "centre_eV": -9.61, "lower_mark_eV": -9.7, "upper_mark_eV": -9.5}, "Bi 6p": {"electrons_per_atom": 4.9, "centre_eV": -1.08, "lower_mark_eV": -1.9, "upper_mark_eV": -0.5}, "S 3p": {"electrons_per_atom": 5.4, "centre_eV": -3.74, "lower_mark_eV": -4.4, "upper_mark_eV": -2.8}}, "shares_within_0.3_eV_of_the_valence_band_top_percent": {"Bi 6p": 77, "Ba 5d": 11, "S 3p": 5, "Ca 3d": 2, "the rest": 4}, "shares_within_0.3_eV_of_the_conduction_band_bottom_percent": {"Ba 5d": 81, "Ca 3d": 8, "Bi 6p": 5, "the rest": 6}, "shares_of_the_highest_filled_state_percent": {"Bi 6p": 93, "S 3p": 4, "the rest": 3}, "shares_of_the_lowest_empty_state_percent": {"Ba 5d": 83, "Ca 3d": 10, "the rest": 7}}, "structure": {"cell": {"a": 5.262, "c": 18.177}, "sites": [["Ba", "4e", 0, 0, 0.173], ["Ca", "4c", 0, 0.5, 0], ["Bi", "4e", 0, 0, 0.373], ["S", "2a", 0, 0, 0]], "relaxed_in": "r²SCAN+rVV10", "starting_structure": "a calculated one from the Alexandria database"}, "ground_state": {"method": "r²SCAN+rVV10", "program": "our DFT code", "energy_above_hull_meV_per_atom": 0, "magnetic_order": "none"}, "notes_on_the_results": {"notes": ["The highest energy at which Ba 5p holds most of the states is −13.68 eV, and the next band begins 0.60 eV above that."]}, "run_times": {"this_property": ["Our DFT code, r²SCAN+rVV10 single point with density of states, 2 runs (7 atoms, 6×6×6 k-mesh, 11×11×11 k-mesh for the density of states): 12 to 16 s each on 16 vCPUs (AMD EPYC).", "Of these, the runs added for the analysis of the shells (methods run: r²SCAN+rVV10) used 3.2 vCPU-minutes.", "Of these, the runs added for the analysis of the band edges (methods run: r²SCAN+rVV10) used 4.3 vCPU-minutes.", "A calculation may also rest on runs that weren't added for it."]}}